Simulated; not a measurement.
{"formula": "Sr2Au2Sn", "space_group": "C2/c", "property": "Mössbauer parameters", "of": {"nucleus": "197Au"}, "method": {"name": "r²SCAN", "program": "dft", "known_error": "Those of linear gold(I) were 11 to 38% too small, and those of square-planar gold(III) up to 1.9 mm/s off, most of all where the measured one is near zero."}, "notes": ["Spin–orbit coupling is left out, which can move the gradients at and beside Au and Sn. In our tests it moved some heavy elements' by next to nothing, and Bi's in Bi₂Se₃ by over half.", "The line was fitted to shifts from −1.47 to +2.45 mm/s, so one outside that range may be further off."], "values": {"sites": {"Au": {"isomer_shift_mm_per_s": null, "quadrupole_splitting_mm_per_s": 4.36, "Vzz_1e21_V_per_m2": 40.5, "asymmetry": 0.31, "Vzz_axis": "at 90° to its shortest bond (to Au)"}}}, "structure": {"cell": {"a": 10.811, "b": 6.014, "c": 8.672, "beta": 105.32}, "sites": [["Sr", "8f", 0.1504, 0.145, 0.1504], ["Au", "8f", 0.1372, 0.3674, 0.4909], ["Sn", "4e", 0, 0.6678, 0.25]], "relaxed_in": "r²SCAN", "starting_structure": "a calculated one from the Alexandria database"}, "ground_state": {"method": "r²SCAN", "program": "dft", "energy_above_hull_meV_per_atom": 21, "magnetic_order": "none"}, "notes_on_the_results": {"notes": ["The parameters are for atoms at rest. Velocities are for the γ ray of 77.3 keV. The splitting has the sign of eQVzz, for the ground level's tabulated quadrupole moment Q of +547 mb (Stone, IAEA, INDC(NDS)-0833, 2021).", "At Au the isomer shift comes out as +4.71 mm/s.", "By Löwdin's projections in the DFT code, Au's d orbitals hold 9.69 electrons, and dxy + dx²−y² − (dxz + dyz)/2 − dz² is +0.01, with z along the axis of Vzz. These counts move charge from anions to cations, so they compare only between sites with like neighbours, and to about 0.03 electron. A positive imbalance makes Vzz more positive, but uneven p orbitals, which aren't counted, often outweigh it.", "The isomer shift is against a source in Pt, from the density at the nucleus by a straight line that is fitted to the measured shifts of 12 sites. It misses those by nearly a fifth of their range, so the shift isn't given as a value.", "The remaining notes are on the crystal's structure and ground state.", "Another structure of this formula, one from Alexandria in space group Immm, lies 8 meV per atom below the crystal."]}, "run_times": {"this_property": ["r²SCAN single point with electric field gradients (10 atoms, 1,568 k-points): 48 s on 16 vCPUs (Intel Xeon).", "r²SCAN single point with electric field gradients on a coarser k-mesh as a check (10 atoms, 726 k-points): 2.1 min on 4 vCPUs (Intel Xeon).", "r²SCAN single point (10 atoms, 320 k-points): 20 s on 16 vCPUs (Intel Xeon).", "Together these used 27 vCPU-minutes."]}}